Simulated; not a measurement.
{"formula": "C8H12CaN2O8", "space_group": "P2_1/c", "property": "spin–orbit splittings at the band edges", "method": {"name": "r²SCAN with spin–orbit coupling", "program": "dft", "known_error": "In our tests on 11 semiconductors with no atom heavier than tellurium, r²SCAN's split-off energies were typically 5% under the measured ones (in Carrier and Wei, arXiv:cond-mat/0403409), while its gaps are usually too narrow, and its spin splittings have had only one test against measurement (Sakano et al., arXiv:1205.3005)."}, "notes": ["The bands, and so the gap, were made self-consistent with spin–orbit coupling, with no atom moved.", "The crystal has an inversion, which with time reversal keeps every level twofold, so no band's spins are split.", "Coordinates of k are in the reciprocal axes of the conventional cell.", "The remaining notes are on the crystal's structure and ground state.", "The gap in r²SCAN+rVV10 is typically 20 to 30% too narrow, by our tests."], "structure": {"cell": {"a": 7.469, "b": 5.566, "c": 14.359, "beta": 115.19}, "sites": [["Ca", "2a", 0, 0, 0], ["C", "4e", 0.2065, 0.0274, 0.2935], ["C", "4e", 0.2587, 0.2267, 0.2356], ["C", "4e", 0.3472, 0.1775, 0.4662], ["C", "4e", 0.4885, 0.6855, 0.9278], ["O", "4e", 0.1355, 0.2538, 0.142], ["O", "4e", 0.2259, 0.7021, 0.09], ["O", "4e", 0.2175, 0.1631, 0.9408], ["O", "4e", 0.4102, 0.15, 0.7797], ["N", "4e", 0.3475, 0.0104, 0.4004], ["H", "4e", 0.0584, 0.0611, 0.2878], ["H", "4e", 0.2039, 0.6435, 0.7556], ["H", "4e", 0.1952, 0.5443, 0.1104], ["H", "4e", 0.3636, 0.74, 0.1377], ["H", "4e", 0.4102, 0.6443, 0.4214], ["H", "4e", 0.447, 0.1943, 0.6276]], "relaxed_in": "r²SCAN+rVV10", "starting_structure": "a measured one from the Crystallography Open Database"}, "values": {"r²SCAN_gap_without_the_coupling_eV": 4.68, "r²SCAN_gap_with_the_coupling_eV": 4.68, "valence_top_at": "Γ", "conduction_bottom_at": "zone-boundary point k = (0, 0.5, 0)", "valence_spin_splitting_meV": 0, "valence_spin_splitting_coefficient_α_eV_Å": 0, "conduction_spin_splitting_meV": 0, "conduction_spin_splitting_coefficient_α_eV_Å": 0}, "ground_state": {"method": "r²SCAN+rVV10", "program": "dft", "energy_above_hull_meV_per_atom": 129, "magnetic_order": "none"}, "notes_on_the_results": {"notes": ["Without the coupling, neither edge is a threefold level that lies clear of the other bands, so no split-off energy is given."]}, "run_times": {"this_property": ["r²SCAN single point, 2 runs (62 atoms): 10 s (18 k-points) and 23 s (80 k-points) on 16 vCPUs (AMD EPYC).", "r²SCAN single point with band energies, 2 runs (62 atoms, 18 k-points): 24 s (bands at 43 k-points) and 26 s (bands at 71 k-points) on 16 vCPUs (AMD EPYC).", "r²SCAN+SOC single point with band energies (62 atoms, 18 k-points, with a search for the band edges over many further k-points): 37 s on 16 vCPUs (AMD EPYC).", "Together these used 32 vCPU-minutes."]}}